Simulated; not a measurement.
{"series": "the step X–H → bare X + H on a nearby anion (X is the site's own atom), at the dangling bonds in a stack of SiO₂ on Si(001)", "what_changes": "the site", "about": "These values are gathered from the members' own records, and the series may have further members that aren't given here. A pair of members is compared in the methods that have both. The methods disagree on it if two put it in opposite orders, each by more than any stated margin, and it's otherwise too close to tell if one is within that margin. Signs are counted likewise. A percentage is null where the mean size is within the margin. Agreement between methods doesn't show that they're right.", "quantities": [{"quantity": "the barrier from the start, in eV", "methods_and_checks": ["Plane-wave PAW DFT, with waves that fade out about a cutoff of 510 eV and end at 561, the one k-point (¼, ¼, ¼) and 0.01 eV of Gaussian smearing. A learned potential proposed each route, and r²SCAN and HSE06 each relaxed its ends and its elastic band, unless a member's note says otherwise. The other hybrids are single points on HSE06's path, and the other functionals on r²SCAN's. Each member has its own lowest route, so the partner atoms can differ, as well as what the series changes. A route has a start and an end. Each is this route's own local minimum, with the reactants or the products side by side, and their lowest form can lie well under it. Against 10 measured activation energies of H₂'s reaction with dangling bonds and of the H's loss, with zero-point terms, HSE06 was 0.35 eV off on average (16% of their size). That missed our marks, but beat predicting no change between like cases. The others' mean misses were: HISS 0.36 eV (17%), r²SCAN 0.39 eV (18%). At the Si and Ge of a channel, its barriers counted from H₂ in the gas were on average 0.33 eV too low (21%), and its energies to free an H atom 0.48 eV too high (18%). Some of the measured barriers count from H₂ dissolved in the oxide, which could move that first error by 0.1 eV (6%) either way. Those are all in Si, SiGe, SiC or SiO₂, and no other material's, passivant's or step's energy was checked."], "members": [{"member": "a dangling bond on O, backed by one Si, at H141, 3.8 Å into the amorphous SiO₂ from interface 1, Si(001) under SiO₂"}, {"member": "a dangling bond on Si, backed by three O, at H139, 3.1 Å into the amorphous SiO₂ from interface 1, Si(001) under SiO₂", "HSE06": 3.58, "HISS": 3.87, "r²SCAN": 3.57, "RPBE": 3.31}, {"member": "a dangling bond on Si, backed by three Si, at H137, 0.7 Å into the Si from interface 2, Si(001) under SiO₂", "note": "In r²SCAN the end lies under 0.03 eV below the top, and so is hardly a minimum.", "HSE06": 2.39, "HISS": 2.63, "r²SCAN": 2.35, "RPBE": 2.17}, {"member": "a dangling bond on Si, backed by two Si and one O, at H133, 1.2 Å into the Si from interface 1, Si(001) under SiO₂", "note": "In r²SCAN another route's end, with the products placed otherwise, lies 0.52 eV under this one's, so the barrier from there is that much higher.", "HSE06": 3.08, "HISS": 3.42, "r²SCAN": 2.99, "RPBE": 2.61}]}, {"quantity": "the reverse barrier, in eV", "methods_and_checks": ["Plane-wave PAW DFT, with waves that fade out about a cutoff of 510 eV and end at 561, the one k-point (¼, ¼, ¼) and 0.01 eV of Gaussian smearing. A learned potential proposed each route, and r²SCAN and HSE06 each relaxed its ends and its elastic band, unless a member's note says otherwise. The other hybrids are single points on HSE06's path, and the other functionals on r²SCAN's. Each member has its own lowest route, so the partner atoms can differ, as well as what the series changes. A route has a start and an end. Each is this route's own local minimum, with the reactants or the products side by side, and their lowest form can lie well under it. Against 10 measured activation energies of H₂'s reaction with dangling bonds and of the H's loss, with zero-point terms, HSE06 was 0.35 eV off on average (16% of their size). That missed our marks, but beat predicting no change between like cases. The others' mean misses were: HISS 0.36 eV (17%), r²SCAN 0.39 eV (18%). At the Si and Ge of a channel, its barriers counted from H₂ in the gas were on average 0.33 eV too low (21%), and its energies to free an H atom 0.48 eV too high (18%). Some of the measured barriers count from H₂ dissolved in the oxide, which could move that first error by 0.1 eV (6%) either way. Those are all in Si, SiGe, SiC or SiO₂, and no other material's, passivant's or step's energy was checked."], "members": [{"member": "a dangling bond on O, backed by one Si, at H141, 3.8 Å into the amorphous SiO₂ from interface 1, Si(001) under SiO₂", "HSE06": 0.25, "HISS": 0.27, "r²SCAN": 0.29, "RPBE": 0.34}, {"member": "a dangling bond on Si, backed by three O, at H139, 3.1 Å into the amorphous SiO₂ from interface 1, Si(001) under SiO₂", "HSE06": 1.12, "HISS": 1.21, "r²SCAN": 0.96, "RPBE": 1.02}, {"member": "a dangling bond on Si, backed by three Si, at H137, 0.7 Å into the Si from interface 2, Si(001) under SiO₂", "note": "In r²SCAN the end lies under 0.03 eV below the top, and so is hardly a minimum.", "HSE06": 0.06, "HISS": 0.11, "r²SCAN": 0.01, "RPBE": 0.0}, {"member": "a dangling bond on Si, backed by two Si and one O, at H133, 1.2 Å into the Si from interface 1, Si(001) under SiO₂", "note": "In r²SCAN another route's end, with the products placed otherwise, lies 0.52 eV under this one's, so the barrier from there is that much higher.", "HSE06": 0.4, "HISS": 0.52, "r²SCAN": 0.3, "RPBE": 0.16}], "agreement": {"margin": 0.05, "all methods": {"on_each_member's_sign": {"agree": 3, "disagree": 0, "too_close_to_tell": 1}, "on_each_pair's_order": {"agree": 5, "disagree": 1}}, "HISS against HSE06": {"on_each_member's_sign": {"agree": 4, "disagree": 0}, "on_each_pair's_order": {"agree": 6, "disagree": 0}, "mean_difference": 0.07, "mean_absolute_difference_as_percent_of_the_mean_size": 15.3, "mean_absolute_difference_in_changes_between_members_as_percent_of_their_mean_size": 10.2}, "r²SCAN against HSE06": {"on_each_member's_sign": {"agree": 3, "disagree": 0, "too_close_to_tell": 1}, "on_each_pair's_order": {"agree": 5, "disagree": 0, "too_close_to_tell": 1}, "mean_difference": -0.0675, "mean_absolute_difference_as_percent_of_the_mean_size": 19.1, "mean_absolute_difference_in_changes_between_members_as_percent_of_their_mean_size": 19.5}, "RPBE against HSE06": {"on_each_member's_sign": {"agree": 3, "disagree": 0, "too_close_to_tell": 1}, "on_each_pair's_order": {"agree": 5, "disagree": 1}, "mean_difference": -0.0775, "mean_absolute_difference_as_percent_of_the_mean_size": 26.8, "mean_absolute_difference_in_changes_between_members_as_percent_of_their_mean_size": 30.9}}}, {"quantity": "the reaction energy, in eV", "methods_and_checks": ["Plane-wave PAW DFT, with waves that fade out about a cutoff of 510 eV and end at 561, the one k-point (¼, ¼, ¼) and 0.01 eV of Gaussian smearing. A learned potential proposed each route, and r²SCAN and HSE06 each relaxed its ends and its elastic band, unless a member's note says otherwise. The other hybrids are single points on HSE06's path, and the other functionals on r²SCAN's. Each member has its own lowest route, so the partner atoms can differ, as well as what the series changes. A route has a start and an end. Each is this route's own local minimum, with the reactants or the products side by side, and their lowest form can lie well under it. Against 10 measured activation energies of H₂'s reaction with dangling bonds and of the H's loss, with zero-point terms, HSE06 was 0.35 eV off on average (16% of their size). That missed our marks, but beat predicting no change between like cases. The others' mean misses were: HISS 0.36 eV (17%), r²SCAN 0.39 eV (18%). At the Si and Ge of a channel, its barriers counted from H₂ in the gas were on average 0.33 eV too low (21%), and its energies to free an H atom 0.48 eV too high (18%). Some of the measured barriers count from H₂ dissolved in the oxide, which could move that first error by 0.1 eV (6%) either way. Those are all in Si, SiGe, SiC or SiO₂, and no other material's, passivant's or step's energy was checked."], "members": [{"member": "a dangling bond on O, backed by one Si, at H141, 3.8 Å into the amorphous SiO₂ from interface 1, Si(001) under SiO₂", "HSE06": 2.35, "HISS": 2.48, "r²SCAN": 2.28, "RPBE": 2.1}, {"member": "a dangling bond on Si, backed by three O, at H139, 3.1 Å into the amorphous SiO₂ from interface 1, Si(001) under SiO₂", "HSE06": 2.46, "HISS": 2.67, "RPBE": 2.29}, {"member": "a dangling bond on Si, backed by three Si, at H137, 0.7 Å into the Si from interface 2, Si(001) under SiO₂", "note": "In r²SCAN the end lies under 0.03 eV below the top, and so is hardly a minimum.", "HSE06": 2.32, "HISS": 2.52, "r²SCAN": 2.34, "RPBE": 2.17}, {"member": "a dangling bond on Si, backed by two Si and one O, at H133, 1.2 Å into the Si from interface 1, Si(001) under SiO₂", "note": "In r²SCAN another route's end, with the products placed otherwise, lies 0.52 eV under this one's, so the barrier from there is that much higher.", "HSE06": 2.68, "HISS": 2.9, "r²SCAN": 2.69, "RPBE": 2.45}]}, {"quantity": "the top's height over the separated reactants, with the site neutral, any molecule in the gas and any carrier at the band edge of Si, in eV", "methods_and_checks": ["Plane-wave PAW DFT, with waves that fade out about a cutoff of 510 eV and end at 561, the one k-point (¼, ¼, ¼) and 0.01 eV of Gaussian smearing. A learned potential proposed each route, and r²SCAN and HSE06 each relaxed its ends and its elastic band, unless a member's note says otherwise. The other hybrids are single points on HSE06's path, and the other functionals on r²SCAN's. Each member has its own lowest route, so the partner atoms can differ, as well as what the series changes. A route has a start and an end. Each is this route's own local minimum, with the reactants or the products side by side, and their lowest form can lie well under it. Against 10 measured activation energies of H₂'s reaction with dangling bonds and of the H's loss, with zero-point terms, HSE06 was 0.35 eV off on average (16% of their size). That missed our marks, but beat predicting no change between like cases. The others' mean misses were: HISS 0.36 eV (17%), r²SCAN 0.39 eV (18%). At the Si and Ge of a channel, its barriers counted from H₂ in the gas were on average 0.33 eV too low (21%), and its energies to free an H atom 0.48 eV too high (18%). Some of the measured barriers count from H₂ dissolved in the oxide, which could move that first error by 0.1 eV (6%) either way. Those are all in Si, SiGe, SiC or SiO₂, and no other material's, passivant's or step's energy was checked."], "members": [{"member": "a dangling bond on O, backed by one Si, at H141, 3.8 Å into the amorphous SiO₂ from interface 1, Si(001) under SiO₂"}, {"member": "a dangling bond on Si, backed by three O, at H139, 3.1 Å into the amorphous SiO₂ from interface 1, Si(001) under SiO₂", "HSE06": 3.58, "HISS": 3.87, "r²SCAN": 3.57, "RPBE": 3.31}, {"member": "a dangling bond on Si, backed by three Si, at H137, 0.7 Å into the Si from interface 2, Si(001) under SiO₂", "note": "In r²SCAN the end lies under 0.03 eV below the top, and so is hardly a minimum.", "HSE06": 2.39, "HISS": 2.63, "r²SCAN": 2.36, "RPBE": 2.16}, {"member": "a dangling bond on Si, backed by two Si and one O, at H133, 1.2 Å into the Si from interface 1, Si(001) under SiO₂", "note": "In r²SCAN another route's end, with the products placed otherwise, lies 0.52 eV under this one's, so the barrier from there is that much higher.", "HSE06": 3.08, "HISS": 3.42, "r²SCAN": 2.99, "RPBE": 2.61}]}]}